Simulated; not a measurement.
{"reaction": "YF3 + H2O → YF2(OH) + HF", "what": "Exchange of F in yttrium trifluoride with H2O, in the gas", "ligands": {"OH": "hydroxo"}, "about": "Each species is calculated as one uncharged molecule in vacuum, in its lowest form found, whatever its form in a real solid, liquid or vapour. Molecules are chosen to fill series, and some have never been made.", "series": ["Exchange of F in MF3 with H2O, in the gas", "Exchange of X in YX3 with H2O, in the gas"], "method": {"program": "The DFT code, in Gaussian basis sets, with all electrons and scalar relativity (X2C).", "structures": "Shapes, conformers and spins were searched with the learned potential OrbMol-v2. The lowest few of each spin were then relaxed in PBE0-D3(BJ), which also gave the harmonic vibrations. That used x2c-TZVPPall on C and H, and the energies' basis on other atoms.", "energies": "Single points on those structures, each with a search for lower electronic states, in x2c-TZVPPall (quadruple zeta from K on) with added diffuse functions, and with no counterpoise correction. Open shells are unrestricted, and so is a singlet where that lowers it. Each species has the spin that is lowest in ωB97M-V, which is the main method. ωB97M(2) is a double hybrid.", "CCSD(T)": "On restricted Hartree–Fock orbitals, in x2c-TZVPPall, plus MP2's change on going to x2c-QZVPPall with added diffuse functions. Hf to Hg instead have cc-pwCVTZ-PP and cc-pwCVQZ-PP, with core potentials. The valence is correlated, with any shells just under it, and the rest is frozen. It isn't extrapolated to a complete basis.", "thermal_terms": "An ideal gas at 1 bar, of rigid rotors with PBE0-D3(BJ)'s unscaled harmonic vibrations. The entropy of modes under about 100 cm⁻¹ is damped by Grimme's formula. Only one conformer counts, so entropies and free energies of floppy molecules are rough. All the methods share these terms, and the spin–orbit shift.", "charges_and_bond_orders": "Intrinsic charges and spin populations come from the DFT code's own form of intrinsic atomic orbitals, and bond orders are Wiberg–Mayer indices in similar orbitals.", "spin_orbit_coupling": "Its shift is that of self-consistent two-component PBE0, in a triple-zeta basis with spin–orbit core potentials on heavy atoms. A light degenerate radical has its first-order lowering instead, and a free F, Cl or Br atom has its hydride's shift plus that lowering (an atom's from the DFT code's built-in PBE atom)."}, "check_against_measurements": "This reaction counts as unchecked, as the check had too few cases like it. On 30 measured exchange enthalpies (nearly all the mean, per ligand, of replacing all of a centre's halides, methyls or hydrides with HF or water), ωB97M-V is off by a mean of 5 kJ/mol (11%), and passes the marks that were set beforehand.", "check_of_the_search": "Of 139 random reactions that were searched again, with 2.5 times the effort and other random starts, 0 of 263 species and 2 of 32 saddles came out over 4 kJ/mol lower. The largest fall in a barrier was 41 kJ/mol (13%). The reaction enthalpies moved by a mean of 0.1 kJ/mol (0.04%). That leaves out 1 whose repeat hadn't ended.", "products_less_reactants": {"enthalpy_at_298_K_kJ_per_mol": {"ωB97M-V": 53.6, "PBE0-D3(BJ)": 54.4, "r²SCAN-D4": 57.6, "ωB97M(2)": 53.1, "CCSD(T)": 49.0}, "agreement": "The 5 values agree on its sign. They span 9 kJ/mol, or 16% of ωB97M-V's.", "its_parts_kJ_per_mol": {"ωB97M-V electronic energy": 56.5, "spin–orbit shift": 0.0, "PBE0-D3(BJ) zero-point energy": -3.6, "heating to 298 K": 0.7}, "PBE0-D3(BJ)_entropy_at_298_K_J_per_mol_K": 4, "ωB97M-V_Gibbs_energy_at_1_bar_kJ_per_mol": {"298 K": 52, "500 K": 51, "700 K": 49}, "D3(BJ)_dispersion's_part_of_PBE0's_value_kJ_per_mol": -0.9}, "barrier": {"path": "One step, in the reactant's spin, in which one molecule of the co-reactant binds to the centre, and passes a hydrogen to the leaving ligand's donor atom. No other mechanism was searched, and one may be faster. Any complex of the two reactants isn't calculated here. Where a Lewis acid meets a base such as NH3 or H2O, the barrier from their complex can be higher by 100 kJ/mol or more.", "no_result": "The search ended on a saddle point, at -2 kJ/mol from the separate reactants in ωB97M-V's enthalpy, but there the moving hydrogen is 3.5 Å from the O that it leaves or joins, with almost no bond to it. So that is the top of a whole molecule's turning or parting, and isn't taken as this step's barrier. The transfer itself may have no saddle, or one that was missed."}, "species": [{"species": "YF3", "name": "yttrium trifluoride", "formula": "F3Y", "spin": "singlet", "starts_relaxed": {"by the learned potential": 16, "by DFT, until clearly higher": 3}, "in_PBE0-D3(BJ)": {"bonds_to_the_centre": [{"ligand": "F", "count": 3, "distances_Å": {"Y–F": 1.991}, "bond_order": 0.75, "relaxed_force_constant_N_per_m": 302, "ligand's_intrinsic_charge_e": -0.58}], "angles_degrees": {"F–Y–F": [120]}, "centre's_charge_e": {"intrinsic": 1.73, "Bader": 2.34}, "dipole_moment_D": 0.0, "highest_filled_level_eV": -10.54, "orbital_gap_eV": 8.27, "zero_point_energy_kJ_per_mol": 12.4, "entropy_at_298_K_J_per_mol_K": 311, "strongest_harmonic_infrared_bands_[cm⁻¹,km/mol]": [[144, 35], [589, 480]], "atoms_Å": "Y 0.000 0.000 0.000; F 0.958 -1.165 -1.299; F 0.022 1.977 -0.232; F -0.980 -0.812 1.531"}}, {"species": "H2O", "name": "water", "formula": "H2O", "smiles": "O", "spin": "singlet"}, {"species": "YF2(OH)", "name": "difluoro(hydroxo)yttrium", "formula": "HF2OY", "spin": "singlet", "starts_relaxed": {"by the learned potential": 24, "by DFT, until clearly higher": 3}, "in_PBE0-D3(BJ)": {"bonds_to_the_centre": [{"ligand": "F", "count": 2, "distances_Å": {"Y–F": 2.0}, "bond_order": 0.73, "relaxed_force_constant_N_per_m": 290, "ligand's_intrinsic_charge_e": -0.59}, {"ligand": "OH", "count": 1, "distances_Å": {"Y–O": 2.007}, "bond_order": 0.95, "relaxed_force_constant_N_per_m": 324, "ligand's_intrinsic_charge_e": -0.47}], "angles_degrees": {"F–Y–F": [119], "F–Y–O": [120, 121]}, "centre's_charge_e": {"intrinsic": 1.65, "Bader": 2.32}, "dipole_moment_D": 2.24, "highest_filled_level_eV": -8.85, "orbital_gap_eV": 6.91, "zero_point_energy_kJ_per_mol": 40.7, "entropy_at_298_K_J_per_mol_K": 330, "strongest_harmonic_infrared_bands_[cm⁻¹,km/mol]": [[256, 149], [433, 160], [578, 219], [635, 197], [4012, 134]], "atoms_Å": "Y 0.000 0.000 0.000; F 0.603 -1.896 -0.200; F 1.220 1.473 -0.583; O -1.803 0.417 0.776; H -2.659 0.613 1.140"}}, {"species": "HF", "name": "hydrogen fluoride", "formula": "HF", "smiles": "F", "spin": "singlet"}], "run_times": ["search over shapes, conformers and spins, with the learned potential OrbMol-v2, 4 runs (2 to 5 atoms): 10 to 21 s each on 4 vCPUs (AMD EPYC).", "PBE0-D3(BJ) relaxations and vibrations, in the DFT code, 4 runs (2 to 5 atoms): 4 to 160 s each on 4 vCPUs (AMD EPYC).", "single points in four functionals, with PBE0's charges and bond orders, in the DFT code, 5 runs (2 to 7 atoms): 9 to 83 s each on 4 vCPUs (AMD EPYC).", "PBE0 single points without and with spin–orbit coupling, in the DFT code, 5 runs (2 to 7 atoms): 3 to 11 s each on 4 vCPUs (AMD EPYC).", "CCSD(T) in a triple-zeta basis, and MP2 in a quadruple-zeta one, in the DFT code, 3 runs (4 to 7 atoms): 21 to 51 s each on 8 vCPUs (AMD EPYC).", "CCSD(T) in a triple-zeta basis, and MP2 in a quadruple-zeta one, in the DFT code, 2 runs (2 to 3 atoms): 3 s each on 4 vCPUs (AMD EPYC).", "search for the saddle point, with the learned potential OrbMol-v2 (7 atoms): 131 s on 4 vCPUs (AMD EPYC).", "PBE0-D3(BJ) saddle search and vibrations, in the DFT code (7 atoms): 517 s on 4 vCPUs (AMD EPYC)."]}